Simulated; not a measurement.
{"formula": "Rb2CoCl4", "space_group": "Pnma", "property": "orbital make-up of the electronic states", "method": {"name": "r²SCAN+U+rVV10 (U = 2.3 eV on Co), with Löwdin's projections of the states", "program": "our DFT code", "known_error": "In our tests on eleven compounds of Cr to Ni, VASP's U, which acts on other orbitals than our DFT code's, gave the d states 1 to 9 points more of the valence edge, in one made the lowest empty state another band's, and moved the d states' centre up by up to 0.4 eV and the anion's p down by up to 0.6 in the five where those were compared, while another choice of orbitals often changes a share by 10 to 60% of itself."}, "notes": ["Our DFT code projects the states on free atoms' orbitals, made orthogonal by Löwdin's method, and our own script averages over energy, so counts and shares are approximate.", "A shell's centre is the mean energy of the middle 80% of its filled states, over all its element's atoms, and its marks are the means around their 10% and 90% points. Its count includes its share of the bonds, so a formally empty shell has one too.", "Energies are from the valence-band top, and states are counted down to −12 eV, or −17 for Rb 4p and Cl 3p. A shell may have gaps between its marks, so its centre is a mean and needn't be a level. Weight in a distant band can pull a mark far out, and the centre too.", "The U lowers the filled states of the shell that it acts on and raises the empty ones, so these figures depend on its size.", "The shares of the highest filled and the lowest empty state are means over any states that are degenerate with them. Those within 0.3 eV can differ, since a flatter band nearby can outweigh that state.", "The rest of the states lies in shells that aren't named, such as most elements' outer s, or in no orbital, as between the atoms. Most metals' empty p shells aren't projected on, so their neighbours' counts and shares take in part of that weight.", "These states are calculated without spin–orbit coupling, which would split Rb 4p.", "The remaining notes are on the crystal's structure and ground state.", "In our tests on five chlorides and bromides, the gap in r²SCAN with a U was up to 1.5 eV too narrow.", "r²SCAN+U+rVV10 can choose the wrong magnetic order, or give one to a crystal that really has none."], "caution": "The crystal's structure or ground state is in some doubt; see the notes after the results.", "structure": {"cell": {"a": 9.251, "b": 7.089, "c": 12.514}, "sites": [["Rb", "4c", 0.0189, 0.25, 0.1742], ["Rb", "4c", 0.3724, 0.25, 0.9129], ["Co", "4c", 0.2746, 0.25, 0.5754], ["Cl", "4c", 0.0184, 0.25, 0.9086], ["Cl", "4c", 0.1839, 0.25, 0.4068], ["Cl", "8d", 0.1767, 0.5064, 0.6538]], "relaxed_in": "r²SCAN+U+rVV10 (U = 2.3 eV on Co)", "starting_structure": "a calculated one from the Materials Project"}, "values": {"filled_shells": {"Rb 4p": {"electrons_per_atom": 6.0, "centre_eV": -9.05, "lower_mark_eV": -9.3, "upper_mark_eV": -8.8}, "Co 3d": {"electrons_per_atom": 7.2, "centre_eV": -2.74, "lower_mark_eV": -4.5, "upper_mark_eV": -0.2}, "Cl 3p": {"electrons_per_atom": 5.7, "centre_eV": -1.68, "lower_mark_eV": -3.3, "upper_mark_eV": -0.6}}, "shares_within_0.3_eV_of_the_valence_band_top_percent": {"Cl 3p": 51, "Co 3d": 48, "the rest": 1}, "shares_within_0.3_eV_of_the_conduction_band_bottom_percent": {"Co 3d": 84, "Cl 3p": 10, "the rest": 6}, "shares_of_the_highest_filled_state_percent": {"Cl 3p": 52, "Co 3d": 47, "the rest": 1}, "shares_of_the_lowest_empty_state_percent": {"Co 3d": 83, "Cl 3p": 9, "the rest": 8}, "other_spins_edge_below_the_valence_band_top_eV": 0.07, "other_spins_edge_above_the_conduction_band_bottom_eV": 0.07, "top_and_bottom_have_opposite_spins": false}, "ground_state": {"method": "r²SCAN+U+rVV10", "program": "our DFT code", "energy_above_hull_meV_per_atom": 1, "magnetic_order": "ferrimagnetic", "kind_of_order_is_decided_in_this_method": false}, "notes_on_the_results": {"notes": ["The highest energy at which Rb 4p holds most of the states is −8.81 eV, and the next band begins 4.25 eV above that.", "The remaining notes are on the crystal's structure and ground state.", "The crystal's relaxation began in space group Pna2_1 with 28 atoms in the primitive cell, and ended within 0.03 Å of the higher symmetry of space group Pnma.", "The magnetic order is undecided, since the lowest states are too close to rank with confidence.", "The gap depends on the order: in r²SCAN+U+rVV10 and on the same k-points, another state, with opposed spins and no net moment, has a gap that is 0.07 eV wider.", "The electrons with a U may settle in several states, and this is the lowest that a search found in this cell."]}, "run_times": {"this_property": ["Our DFT code, r²SCAN+U+rVV10 single point with density of states (28 atoms, 36 k-points, 240-point k-mesh for the density of states, spin-polarised): 10 min on 16 vCPUs (AMD EPYC)."]}}